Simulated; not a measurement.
{"formula": "AgInF4", "space_group": "C2/c", "property": "band gap", "method": {"name": "HSE06, without phonons or spin–orbit coupling, but for the values that name the coupling", "program": "dft", "known_error": "In our tests on 80 compounds of Cu or Ag, HSE06 missed the measured gap by 0.35 eV on average, and was usually too narrow."}, "notes": ["HSE06's band edges were sought on its k-mesh, at points where the ground state's bands lie at or near their edges, and where its own levels pointed to a narrower gap. So a place that symmetry doesn't fix is usually taken from those bands, and is only rough.", "Coordinates of k are in the reciprocal axes of the conventional cell."], "values": {"band_gap_eV": 2.96, "gap_type": "indirect", "valence_top_at": "near k = (0.3, 1, −0.22)", "conduction_bottom_at": "Γ", "least_direct_gap_eV": 3.03, "least_direct_gap_at": "Γ", "band_gap_with_spin_orbit_eV": 2.88}, "structure": {"cell": {"a": 7.589, "b": 11.03, "c": 5.381, "beta": 129.71}, "sites": [["Ag", "4e", 0, 0.1393, 0.25], ["In", "4e", 0, 0.6005, 0.25], ["F", "8f", 0.1826, 0.2811, 0.7076], ["F", "8f", 0.2015, 0.4648, 0.236]], "relaxed_in": "r²SCAN", "starting_structure": "a calculated one, made by putting other elements into a structure from the Materials Project or the Crystallography Open Database and relaxing it with the learned potential PET-OMat"}, "ground_state": {"method": "r²SCAN", "program": "dft", "energy_above_hull_meV_per_atom": 45, "band_gap_eV": 1.46, "magnetic_order": "none"}, "notes_on_the_results": {"notes": ["The gap with spin–orbit coupling is HSE06's, less the 0.08 eV that the coupling takes from the gap in r²SCAN on this structure.", "The remaining notes are on the crystal's structure and ground state.", "Another structure of this formula, one from OQMD in space group P2_1/c, lies 26 meV per atom below the crystal."]}, "run_times": {"this_property": ["HSE06 single point with band energies (12 atoms, 90 k-points, bands at 7 k-points): 24 s on 16 vCPUs (AMD EPYC).", "r²SCAN+SOC single point with band energies (12 atoms, 48 k-points, with a search for the band edges over many further k-points): 15 s on 16 vCPUs (AMD EPYC).", "Together these used 10 vCPU-minutes.", "Of these, the runs added for a study of the band edges with spin–orbit coupling (methods run: r²SCAN+SOC) used 4.0 vCPU-minutes.", "A calculation may also rest on runs that weren't added for it."]}}